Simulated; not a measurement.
{"formula": "Y2MgAg3", "space_group": "P-3m1", "property": "electric field gradients and quadrupole couplings", "method": {"name": "r²SCAN", "program": "dft", "known_error": "In our tests on 74 crystals, 83 quadrupole couplings of various elements lay typically 10% from the measured ones, and within 25% four times in five, though small ones can be far off."}, "notes": ["The gradients are for atoms at rest. Vzz is the tensor's principal value of largest size. A coupling is the size of eQVzz/h, for the isotope's tabulated quadrupole moment Q (Stone, IAEA, INDC(NDS)-0833, 2021). A site's number counts its element's sites in the structure's order."], "caution": "Some of these results are doubtful; see the notes after them.", "values": {"sites": {"Y1": {"Vzz_1e21_V_per_m2": 0.51, "asymmetry": 0.0}, "Y2": {"Vzz_1e21_V_per_m2": 1.11, "asymmetry": 0.0}, "Y3": {"Vzz_1e21_V_per_m2": -0.32, "asymmetry": 0.0}, "Mg": {"Vzz_1e21_V_per_m2": 0.01}, "Ag1": {"Vzz_1e21_V_per_m2": 0.62, "asymmetry": 0.0}, "Ag2": {"Vzz_1e21_V_per_m2": 0.46, "asymmetry": 0.0}, "Ag3": {"Vzz_1e21_V_per_m2": -3.03, "asymmetry": 0.0}}}, "structure": {"cell": {"a": 4.997, "c": 12.26}, "sites": [["Y", "1a", 0, 0, 0], ["Y", "1b", 0, 0, 0.5], ["Y", "2d", "1/3", "2/3", 0.1785], ["Mg", "2d", "1/3", "2/3", 0.6643], ["Ag", "2c", 0, 0, 0.2537], ["Ag", "2d", "1/3", "2/3", 0.4242], ["Ag", "2d", "1/3", "2/3", 0.9163]], "relaxed_in": "r²SCAN", "starting_structure": "a calculated one from the Alexandria database"}, "ground_state": {"method": "r²SCAN", "program": "dft", "energy_above_hull_meV_per_atom": 13, "magnetic_order": "none"}, "notes_on_the_results": {"notes": ["At Mg, a coarser mesh of k-points changes the gradient by 351%.", "At Y1, Y2, Y3, Ag1, Ag2 and Ag3, a coarser mesh of k-points may change the gradient by up to a quarter, or by 0.04 × 10²¹ V/m² where it is small.", "At Mg the asymmetry comes out as 0.00, with Vzz along c (towards a neighbouring Ag), and 25Mg's coupling and highest NQR line as 0.035 and 0.01 MHz. Only Vzz is given as a value, and it shows only that the gradient is near zero, since in a metal so small a one may be mostly the k-mesh's noise."]}, "run_times": {"this_property": ["r²SCAN single point with electric field gradients (12 atoms, 882 k-points): 15 s on 16 vCPUs (AMD EPYC).", "r²SCAN single point with electric field gradients (12 atoms, 400 k-points): 21 s on 4 vCPUs (AMD EPYC).", "Together these used 5.4 vCPU-minutes."]}}